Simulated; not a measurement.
{"formula": "YAl3", "space_group": "P6_3/mmc", "property": "relaxed structure and ground state", "method": {"name": "PBE", "program": "VASP 6.6.1", "in_general": "The crystal is relaxed with density functional theory in VASP, a plane-wave PAW code, using PBE, a GGA functional, with spin. DFT starts from a learned potential's guess (PET-MAD or PET-OMat) where that lies near the starting structure, and from the starting structure too where the guess goes far. A few collinear magnetic orders are tried wherever a moment survives, and the relaxation keeps the starting symmetry unless such an order lowers it. All this is at 0 K, for perfectly ordered crystals, without zero-point energy, spin–orbit coupling, a Hubbard U or long-range dispersion forces. VASP gives the energies, forces and stresses, and our own optimiser moves the atoms and the cell, with the stress corrected for the finite cutoff."}, "values": {"volume_Å3_per_atom": 19.76, "density_g_per_cm3": 3.57, "formation_energy_eV_per_atom": -0.444, "band_gap_eV": 0.0, "magnetic_order": "none"}, "structure": {"cell": {"a": 6.317, "c": 4.573}, "sites": [["Y", "2c", "1/3", "2/3", 0.25], ["Al", "6h", 0.8536, 0.7072, 0.25]], "relaxed_in": "PBE", "starting_structure": "a calculated one from the Materials Project", "before_relaxation": {"space_group": "P6_3/mmc", "cell": {"a": 6.266, "c": 4.595}, "sites": [["Y", "2c", "1/3", "2/3", 0.25], ["Al", "6h", 0.8548, 0.7096, 0.25]]}}, "notes_on_the_results": {"notes": ["Relaxed YAl₃: space group P6_3/mmc, 8 atoms in the primitive cell, 19.76 Å³ per atom, 3.57 g/cm³", "Neighbours: Y has 12 Al (6 at 3.07 and 6 at 3.17 Å) [anticuboctahedron]. Al has 6 Al (2 at 2.77 and 4 at 2.79 Å) and 4 Y (2 at 3.07 and 2 at 3.17 Å).", "Formation energy: −0.444 eV per atom, from hcp Y (space group P6_3/mmc) and fcc Al (space group Fm-3m).", "Magnetism: no moments survive from a start with parallel spins.", "Band gap (PBE): none, so it is a metal. The density of states at the Fermi level, averaged over about 0.1 eV, is 0.33 per eV per atom."]}, "run_times": {"this_calculation": ["VASP, PBE single point, 2 runs (8 atoms): 16 s (36 k-points, spin-polarised, light settings) and 29 s (441 k-points) on 16 vCPUs.", "The learned potential PET-OMat, finite-difference Hessian to precondition DFT's relaxation, 2 runs (8 atoms): 10 to 13 s each on 4 vCPUs.", "VASP, PBE relaxation, 2 runs (8 atoms): 35 s (175 k-points, 2 steps) and 55 s (441 k-points, 3 steps) on 16 vCPUs (AMD EPYC).", "VASP, PBE single point with band energies (8 atoms, 441 k-points, bands at 96 k-points): 48 s on 16 vCPUs (AMD EPYC).", "Together these used 50 vCPU-minutes."]}}